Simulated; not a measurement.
{"formula": "Ni5Cu2Ga", "space_group": "I4/mmm", "property": "magnetocrystalline anisotropy and orbital moments", "method": {"name": "r²SCAN with spin–orbit coupling, in the projected form, by second variation, summed by tetrahedra, without the spins' canting", "program": "dft", "known_error": "On 20 ferromagnetic metals in our tests, given their measured structures and orders, it had the measured easy direction for 16 and the anisotropy constant within a factor of two for 10, but another order can reverse its sign. r²SCAN has no unique form for spins that can tilt. On 60 random magnets with small cells, in the DFT code but with smearing, older PAW data and coarser k-meshes, the spin–orbit part in its multicollinear form, which we trust less, differed from the projected form's by a median of 21%, and had the other sign for 6."}, "notes": ["The anisotropy is for 0 K, and includes the dipolar energy. We haven't tested the orbital moments against measurements.", "An element's sites are numbered as they come in the structure.", "The remaining notes are on the crystal's structure and ground state.", "r²SCAN can give a metal moments that are too large, or that the real one lacks, and can choose the wrong order."], "caution": "The crystal's structure or ground state is in some doubt; see the notes after the results.", "values": {"anisotropy_constant_MJ_per_m3": -0.15, "anisotropy_energy_meV_per_magnetic_atom": -0.016, "easy_plane_at_right_angles_to": "c", "direction_is_clear_of_the_k_point_error": true, "field_that_turns_it_out_of_the_plane_T": 1.6, "spin_magnetisation_T": 0.24, "orbital_moments_μB": {"spins along c": {"Ni1": 0.036, "Ni2": 0.023}, "spins along a": {"Ni1": 0.036, "Ni2": 0.022}}}, "structure": {"cell": {"a": 3.582, "c": 13.718}, "sites": [["Ni", "2a", 0, 0, 0], ["Ni", "8g", 0, 0.5, 0.1241], ["Cu", "4e", 0, 0, 0.2495], ["Ga", "2b", 0, 0, 0.5]], "relaxed_in": "r²SCAN", "starting_structure": "a calculated one from the Alexandria database"}, "ground_state": {"method": "r²SCAN", "program": "dft", "energy_above_hull_meV_per_atom": 29, "magnetic_order": "ferromagnetic", "kind_of_order_is_decided_in_this_method": false}, "notes_on_the_results": {"notes": ["Spin–orbit coupling is added to the collinear state by second variation. In r²SCAN the spin moments within atomic spheres are Ni1 0.59, Ni2 0.36 μB.", "The spins lie in the plane at right angles to c. Along c they cost 0.0163 meV per magnetic atom more, so K = −0.148 MJ/m³, to within about 0.022 from the k-points and how they are summed.", "In meV per magnetic atom, the energy along a less that along c is made of −0.0112 from spin–orbit coupling in second variation with smearing, −0.0048 from removing the smearing and −0.0003 from the dipolar fields between the atoms (without a sample's shape). Half the change in each element's spin–orbit energy is Ni −0.0208, Cu +0.0098, Ga +0.0001. That splits what two elements cause together equally between them, and would add up to the first part if second order were exact.", "Orbital moments are means over a site's atoms, projected on orthogonalised (Löwdin) atomic orbitals, in second variation, and positive where parallel to the atom's spin.", "As a magnet it has no easy axis, and so no magnetic hardness.", "The dipolar part is summed over the spin density of the run without spin–orbit coupling. It leaves out each atom's field on itself, taking an atom to be all the points that lie nearest to it.", "In its projected form, r²SCAN sees the spin density only along the direction that is being tested, so a tilt of the spins away from that direction has no exchange field. Symmetry lets the spins cant when they lie along some of these directions. The projected form leaves out the energy of that canting, which can exceed the whole anisotropy, and reverse its sign.", "The finest k-mesh has 4,096 points. The directions' energies are summed on it by tetrahedra, which have no smearing but converge more slowly with the k-mesh. The density, the spin and orbital moments and the elements' shares have a Gaussian smearing of 0.1 eV. The PAW data and the cutoff, of 528 eV, are the defaults of the DFT code.", "The remaining notes are on the crystal's structure and ground state.", "The magnetic order is undecided, since the lowest states are too close to rank with confidence."]}, "run_times": {"this_property": ["r²SCAN single point (8 atoms, 512 k-points, spin-polarised): 14 s on 4 vCPUs (Intel Xeon).", "NumPy and SciPy, dipolar sum over the spin density: 3 s on 4 vCPUs (Intel Xeon).", "r²SCAN single point with force-theorem magnetic anisotropy, continued from the converged state, 2 runs (8 atoms, 512 k-points, spin-polarised): 33 s and 2.0 min (4,096-point k-mesh for the non-self-consistent bands) on 4 vCPUs (Intel Xeon).", "Together these used 11 vCPU-minutes."]}}